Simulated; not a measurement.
{"formula": "HfTiMnFe", "space_group": "P4mm", "property": "Bader charges", "method": {"name": "r²SCAN, with Bader's analysis of the density", "program": "our DFT code", "known_error": "In our tests on over 100 crystals, our DFT code's and VASP's mean charges of an element differed by 0.01 e in the median, and by about 0.3 e at most, in perchlorates, where our DFT code's match a calculation with all the electrons."}, "notes": ["A Bader charge is not an oxidation state: in a salt it's usually smaller, and in an alloy it also counts how the atoms share the space.", "Our own script averages the atoms' charges, and gives any maximum of the density on a bond between two like atoms of a non-metal or metalloid to those atoms.", "Electrons between the atoms, as in an electride, count as an atom's unless the density has a maximum there.", "The values leave out spin–orbit coupling.", "The remaining notes are on the crystal's structure and ground state.", "r²SCAN puts the magnetic metals Cr, Fe and Co too low in energy beside many of their compounds, so one that has been made can seem unstable, most of all where that element is among its competing phases.", "r²SCAN can give a metal moments that are too large, or that the real one lacks, and can choose the wrong order."], "structure": {"cell": {"a": 3.113, "c": 6.443}, "sites": [["Hf", "1a", 0, 0, 0], ["Ti", "1a", 0, 0, 0.4715], ["Mn", "1b", 0.5, 0.5, 0.7188], ["Fe", "1b", 0.5, 0.5, 0.2562]], "relaxed_in": "r²SCAN", "starting_structure": "a calculated one from the Alexandria database"}, "values": {"mean_charges_e": {"Hf": 1.04, "Ti": 1.11, "Mn": -0.88, "Fe": -1.27}, "mean_basin_volumes_Å3": {"Hf": 15.5, "Ti": 11.1, "Mn": 18.3, "Fe": 17.6}}, "ground_state": {"method": "r²SCAN", "program": "our DFT code", "energy_above_hull_meV_per_atom": 85, "magnetic_order": "ferrimagnetic"}, "run_times": {"this_property": ["Our DFT code, r²SCAN single point with Bader charges (4 atoms, 3,150 k-points, spin-polarised): 2.4 min on 4 vCPUs (Intel Xeon)."]}}